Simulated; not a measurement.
{"formula": "TiNiSb", "space_group": "F-43m", "property": "magnetic order and moments", "units": {"net spin moment": "μB per formula unit", "spin moment of Ti": "μB"}, "notes": ["An atom's calculated moment is the spin within a sphere whose radius is about 0.4 of its shortest bond. That isn't what is measured: in an ionic crystal it leaves out part of the ion's spin, a tenth in one test. So no difference from a measured moment is worked out.", "The measured volume is a single paper's, mostly at room temperature, and other papers' can differ from it by 1 or 2%.", "A ground state's magnetic order is among collinear orders.", "A ground state's net spin moment is of the spins alone.", "A ground state's spin moment of Ti is of the spin within an atomic sphere.", "A hybrid's magnetic order is among a few collinear orders from r²SCAN's search.", "The starting structure is a measured one from the Crystallography Open Database, with 3 atoms in the primitive cell.", "The ground states with a U are in PBE+U (U = 6.2 eV on Ni).", "Each ground state has the lowest of a few collinear magnetic orders, which needn't be the real crystal's.", "A method without structure_from relaxed the crystal itself. Its time sums all of its runs on this crystal, with any search of magnetic orders. A method with structure_from starts from that ground state, whose runs its time leaves out, and so does one with relaxed_again_from, which then relaxes the crystal by its own method. Runs on elements and free atoms, which many crystals share, are mostly left out too. Machines differ, so like runs' times can differ severalfold. K-points are counted before symmetry."], "calculated": {"the local density approximation": [{"method": "LDA", "program": "our DFT code", "values": {"magnetic order": "none", "net spin moment": 0.0, "spin moment of Ti": 0.0}, "volume_above_measured_percent": -3.1, "vCPU_hours": 0.15, "longest_run": "Our DFT code, LDA relaxation (3 atoms, 16×16×16 k-mesh, 3 steps): 27 s on 4 vCPUs (Intel Xeon)"}], "GGAs": [{"method": "AM05", "program": "VASP 6.6.1", "values": {"magnetic order": "none", "net spin moment": 0.0, "spin moment of Ti": 0.0}, "volume_above_measured_percent": -0.6}, {"method": "BLYP", "program": "our DFT code", "values": {"magnetic order": "none", "net spin moment": 0.0, "spin moment of Ti": 0.0}, "volume_above_measured_percent": 8.9, "vCPU_hours": 0.19, "longest_run": "Our DFT code, BLYP single point (6 atoms, 256 k-points, spin-polarised, light settings): 58 s on 4 vCPUs (AMD EPYC)"}, {"method": "PBE", "program": "VASP 6.6.1", "values": {"magnetic order": "none", "net spin moment": 0.0, "spin moment of Ti": 0.0}, "volume_above_measured_percent": 3.9}, {"method": "PBE", "program": "our DFT code", "values": {"magnetic order": "none", "net spin moment": 0.0, "spin moment of Ti": 0.0}, "volume_above_measured_percent": 3.8, "vCPU_hours": 0.23, "longest_run": "Our DFT code, PBE relaxation (3 atoms, 16×16×16 k-mesh, 4 steps): 41 s on 4 vCPUs (Intel Xeon)"}, {"method": "PBEsol", "program": "our DFT code", "values": {"magnetic order": "none", "net spin moment": 0.0, "spin moment of Ti": 0.0}, "volume_above_measured_percent": -0.3, "vCPU_hours": 0.17, "longest_run": "Our DFT code, PBEsol single point (6 atoms, 432 k-points, spin-polarised, light settings): 27 s on 4 vCPUs (AMD EPYC)"}, {"method": "PBEsol", "program": "VASP 6.6.1", "values": {"magnetic order": "none", "net spin moment": 0.0, "spin moment of Ti": 0.0}, "volume_above_measured_percent": -0.2}, {"method": "revPBE", "program": "our DFT code", "values": {"magnetic order": "none", "net spin moment": 0.0, "spin moment of Ti": 0.0}, "volume_above_measured_percent": 5.7, "vCPU_hours": 0.21, "longest_run": "Our DFT code, revPBE single point (6 atoms, 432 k-points, spin-polarised, light settings): 52 s on 4 vCPUs (AMD EPYC)"}, {"method": "RPBE", "program": "our DFT code", "values": {"magnetic order": "none", "net spin moment": 0.0, "spin moment of Ti": 0.0}, "volume_above_measured_percent": 6.4, "vCPU_hours": 0.33, "longest_run": "Our DFT code, RPBE single point (6 atoms, 432 k-points, spin-polarised, light settings): 1.7 min on 4 vCPUs (Intel Xeon)"}], "GGAs with dispersion forces": [{"method": "BEEF-vdW", "program": "VASP 6.6.1", "qualified_as": {"magnetic order": "undecided"}, "values": {"magnetic order": "none", "net spin moment": 0.0, "spin moment of Ti": 0.0}, "volume_above_measured_percent": 5.1}, {"method": "optB86b-vdW", "program": "VASP 6.6.1", "values": {"magnetic order": "none", "net spin moment": 0.0, "spin moment of Ti": 0.0}, "volume_above_measured_percent": 1.7}, {"method": "optB88-vdW", "program": "VASP 6.6.1", "values": {"magnetic order": "none", "net spin moment": 0.0, "spin moment of Ti": 0.0}, "volume_above_measured_percent": 3.5}, {"method": "PBE+D3", "program": "our DFT code", "values": {"magnetic order": "none", "net spin moment": 0.0, "spin moment of Ti": 0.0}, "volume_above_measured_percent": -0.3, "vCPU_hours": 0.17, "longest_run": "Our DFT code, PBE+D3 single point (6 atoms, 432 k-points, spin-polarised, light settings): 23 s on 4 vCPUs (Intel Xeon)"}, {"method": "rev-vdW-DF2", "program": "VASP 6.6.1", "values": {"magnetic order": "none", "net spin moment": 0.0, "spin moment of Ti": 0.0}, "volume_above_measured_percent": 2.1}, {"method": "revPBE+D3", "program": "our DFT code", "values": {"magnetic order": "none", "net spin moment": 0.0, "spin moment of Ti": 0.0}, "volume_above_measured_percent": -2.2, "vCPU_hours": 0.19, "longest_run": "Our DFT code, revPBE+D3 single point (6 atoms, 432 k-points, spin-polarised, light settings): 35 s on 4 vCPUs (Intel Xeon)"}, {"method": "rVV10", "program": "VASP 6.6.1", "values": {"magnetic order": "none", "net spin moment": 0.0, "spin moment of Ti": 0.0}, "volume_above_measured_percent": 5.9}, {"method": "vdW-DF-cx", "program": "VASP 6.6.1", "values": {"magnetic order": "none", "net spin moment": 0.0, "spin moment of Ti": 0.0}, "volume_above_measured_percent": 0.4}, {"method": "vdW-DF2", "program": "VASP 6.6.1", "qualified_as": {"magnetic order": "undecided"}, "values": {"magnetic order": "none", "net spin moment": 0.0, "spin moment of Ti": 0.0}, "volume_above_measured_percent": 12.3}, {"method": "vdW-DF3-opt2", "program": "VASP 6.6.1", "values": {"magnetic order": "none", "net spin moment": 0.0, "spin moment of Ti": 0.0}, "volume_above_measured_percent": 1.7}], "meta-GGAs": [{"method": "LAK", "program": "VASP 6.6.1", "qualified_as": {"net spin moment": "in its own antiferromagnetic order"}, "values": {"magnetic order": "antiferromagnetic", "net spin moment": 0.0, "spin moment of Ti": 0.55}, "volume_above_measured_percent": 6.6}, {"method": "MS2", "program": "VASP 6.6.1", "qualified_as": {"magnetic order": "undecided"}, "values": {"magnetic order": "none", "net spin moment": 0.0, "spin moment of Ti": 0.0}, "volume_above_measured_percent": 0.6}, {"method": "revTPSS", "program": "VASP 6.6.1", "values": {"magnetic order": "none", "net spin moment": 0.0, "spin moment of Ti": 0.0}, "volume_above_measured_percent": -0.2}, {"method": "r²SCAN", "program": "our DFT code", "qualified_as": {"net spin moment": "in its own antiferromagnetic order"}, "values": {"magnetic order": "antiferromagnetic", "net spin moment": 0.0, "spin moment of Ti": 0.46}, "volume_above_measured_percent": 2.0, "vCPU_hours": 1.0, "longest_run": "Our DFT code, r²SCAN relaxation (6 atoms, 2,048 k-points, spin-polarised, 5 steps): 84 s on 16 vCPUs (AMD EPYC)"}, {"method": "r²SCAN", "program": "VASP 6.6.1", "qualified_as": {"net spin moment": "in its own antiferromagnetic order"}, "values": {"magnetic order": "antiferromagnetic", "net spin moment": 0.0, "spin moment of Ti": 0.46}, "volume_above_measured_percent": 2.1}, {"method": "r²SCAN+D3", "program": "our DFT code", "qualified_as": {"net spin moment": "in its own antiferromagnetic order"}, "values": {"magnetic order": "antiferromagnetic", "net spin moment": 0.0, "spin moment of Ti": 0.41}, "volume_above_measured_percent": -0.1, "vCPU_hours": 0.72, "longest_run": "Our DFT code, r²SCAN+D3 single point (6 atoms, 432 k-points, spin-polarised, light settings): 55 s on 4 vCPUs (AMD EPYC)"}, {"method": "r²SCAN+D4", "program": "our DFT code", "qualified_as": {"net spin moment": "in its own antiferromagnetic order"}, "values": {"magnetic order": "antiferromagnetic", "net spin moment": 0.0, "spin moment of Ti": 0.43}, "volume_above_measured_percent": 0.8, "vCPU_hours": 0.53, "longest_run": "Our DFT code, r²SCAN+D4 single point (6 atoms, 432 k-points, spin-polarised, light settings): 82 s on 4 vCPUs (AMD EPYC)"}, {"method": "r²SCAN+rVV10", "program": "our DFT code", "qualified_as": {"net spin moment": "in its own antiferromagnetic order"}, "values": {"magnetic order": "antiferromagnetic", "net spin moment": 0.0, "spin moment of Ti": 0.41}, "volume_above_measured_percent": 0.7, "vCPU_hours": 0.74, "longest_run": "Our DFT code, r²SCAN+rVV10 single point (6 atoms, 432 k-points, spin-polarised, light settings): 3.2 min on 4 vCPUs (Intel Xeon)"}], "functionals with a Hubbard U": [{"method": "PBE+U", "program": "our DFT code", "qualified_as": {"magnetic order": "undecided"}, "values": {"magnetic order": "none", "net spin moment": 0.0, "spin moment of Ti": 0.0}, "volume_above_measured_percent": 4.0, "vCPU_hours": 0.54, "longest_run": "Our DFT code, PBE+U single point (6 atoms, 2,048 k-points, spin-polarised): 2.2 min on 4 vCPUs (Intel Xeon)"}], "hybrid functionals": [{"method": "B3LYP", "program": "our DFT code", "qualified_as": {"magnetic order": "its energy against the other sort of order wasn't established", "net spin moment": "in its own antiferromagnetic order"}, "values": {"magnetic order": "antiferromagnetic", "net spin moment": 0.0, "spin moment of Ti": 0.78}, "volume_above_measured_percent": 7.3, "vCPU_hours": 9.4, "longest_run": "Our DFT code, B3LYP relaxation (6 atoms, 256 k-points, spin-polarised, 6 steps): 14 min on 16 vCPUs (AMD EPYC)"}, {"method": "HSE06", "program": "our DFT code", "qualified_as": {"magnetic order": "its energy against the other sort of order wasn't established", "net spin moment": "in its own antiferromagnetic order"}, "values": {"magnetic order": "antiferromagnetic", "net spin moment": 0.0, "spin moment of Ti": 0.76}, "volume_above_measured_percent": 2.7, "vCPU_hours": 11, "longest_run": "Our DFT code, HSE06 relaxation (6 atoms, 256 k-points, spin-polarised, 5 steps): 20 min on 16 vCPUs (AMD EPYC)"}, {"method": "HSE06+D3", "program": "our DFT code", "qualified_as": {"magnetic order": "its energy against the other sort of order wasn't established", "net spin moment": "in its own antiferromagnetic order"}, "values": {"magnetic order": "antiferromagnetic", "net spin moment": 0.0, "spin moment of Ti": 0.66}, "volume_above_measured_percent": -3.0, "vCPU_hours": 7.4, "longest_run": "Our DFT code, HSE06+D3 relaxation (6 atoms, 256 k-points, spin-polarised, 5 steps): 16 min on 16 vCPUs (Intel Xeon)"}, {"method": "HSEsol", "program": "our DFT code", "qualified_as": {"magnetic order": "its energy against the other sort of order wasn't established", "net spin moment": "in its own antiferromagnetic order"}, "values": {"magnetic order": "antiferromagnetic", "net spin moment": 0.0, "spin moment of Ti": 0.67}, "volume_above_measured_percent": -0.8, "vCPU_hours": 15, "longest_run": "Our DFT code, HSEsol relaxation (6 atoms, 256 k-points, spin-polarised, 5 steps): 37 min on 16 vCPUs (Intel Xeon)"}, {"method": "PBE0", "program": "our DFT code", "qualified_as": {"magnetic order": "its energy against the other sort of order wasn't established", "net spin moment": "in its own antiferromagnetic order"}, "values": {"magnetic order": "antiferromagnetic", "net spin moment": 0.0, "spin moment of Ti": 0.79}, "volume_above_measured_percent": 2.9, "vCPU_hours": 9.4, "longest_run": "Our DFT code, PBE0 relaxation (6 atoms, 256 k-points, spin-polarised, 5 steps): 17 min on 16 vCPUs (AMD EPYC)"}, {"method": "r²SCAN0", "program": "our DFT code", "qualified_as": {"magnetic order": "its energy against the other sort of order wasn't established", "net spin moment": "in its own antiferromagnetic order"}, "values": {"magnetic order": "antiferromagnetic", "net spin moment": 0.0, "spin moment of Ti": 0.88}, "volume_above_measured_percent": 2.7, "vCPU_hours": 9.6, "longest_run": "Our DFT code, r²SCAN0 single point (6 atoms, 256 k-points, spin-polarised): 11 min on 16 vCPUs (Intel Xeon)"}, {"method": "r²SCANh", "program": "our DFT code", "qualified_as": {"magnetic order": "its energy against the other sort of order wasn't established", "net spin moment": "in its own antiferromagnetic order"}, "values": {"magnetic order": "antiferromagnetic", "net spin moment": 0.0, "spin moment of Ti": 0.66}, "volume_above_measured_percent": 1.7, "vCPU_hours": 5.6, "longest_run": "Our DFT code, r²SCANh relaxation (6 atoms, 256 k-points, spin-polarised, 5 steps): 8.8 min on 16 vCPUs (AMD EPYC)"}]}, "without_a_value": [{"methods": ["SCAN in VASP"], "why": "Our set-up doesn't run it."}, {"methods": ["r²SCAN-L in VASP"], "why": "It gave no result. The electrons settled in another state when the bands were calculated."}, {"methods": ["linear response for U and V", "linear response for U and V in r²SCAN"], "why": "It ran, and gave no value of this that we count."}]}